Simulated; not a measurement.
{"formula": "Mn2FeGe3", "space_group": "Cmmm", "property": "plasma frequency and Fermi velocity", "method": {"name": "r²SCAN", "program": "The DFT code and BoltzTraP2 26.3.1", "known_error": "In our tests on 28 metals, its plasma frequencies missed the measured ones by 13% in the median and were mostly too high, most of all in the magnets Fe and FeSn, at 1.7 and 2.6 times the measured."}, "notes": ["BoltzTraP2 interpolated the bands from 978 irreducible k-points. The sums over the Fermi surface are at 300 K, without spin–orbit coupling. The plasma frequency is Drude's, unscreened. All electrons are taken to have one mean free path λ, which isn't calculated. Correlations that make electrons heavier are left out.", "These are the figures of the magnetic order that is given, and can change much with that order.", "The remaining notes are on the crystal's structure and ground state.", "r²SCAN puts the magnetic metals Cr, Fe and Co too low in energy beside many of their compounds, so one that has been made can seem unstable, most of all where that element is among its competing phases.", "r²SCAN can give a metal moments that are too large, or that the real one lacks, and can choose the wrong order."], "values": {"plasma_frequency_eV": 4.3, "rms_fermi_velocity_1e5_m_per_s": 5.32, "resistivity_times_mean_free_path_1e-16_ohm_m2": 16.3, "lowest_plasma_frequency_eV": 2.48, "highest_plasma_frequency_eV": 6.17, "resistivity_times_mean_free_path_along_best_axis_1e-16_ohm_m2": 9.13, "resistivity_times_mean_free_path_along_worst_axis_1e-16_ohm_m2": 38.5, "spin_polarisation_of_current_percent": 54}, "structure": {"cell": {"a": 5.057, "b": 8.614, "c": 4.094}, "sites": [["Mn", "4e", 0.25, 0.25, 0], ["Fe", "2a", 0, 0, 0], ["Ge", "2b", 0.5, 0, 0], ["Ge", "4j", 0, 0.1654, 0.5]], "relaxed_in": "r²SCAN", "starting_structure": "a calculated one from the Open Quantum Materials Database"}, "ground_state": {"method": "r²SCAN", "program": "dft", "energy_above_hull_meV_per_atom": 54, "magnetic_order": "ferromagnetic"}, "notes_on_the_results": {"notes": ["The plasma frequency is 6.17 eV along c, 3.35 along a and 2.48 along b, with a root mean square of 4.30.", "The resistivity times λ is 9.13 × 10⁻¹⁶ Ω m² along c, 20.8 along a and 38.5 along b, with a harmonic mean of 16.3.", "The mean plasma frequency is 3.77 eV for the majority spin and 2.07 eV for the minority spin, which add in squares. In these sums the two spins have 0.18 and 0.19 states per eV and atom, with root-mean-square velocities of 6.73 and 3.55 × 10⁵ m/s. With one relaxation time, the current's spin polarisation is 54%, in favour of the majority spin."]}, "run_times": {"this_property": ["r²SCAN single point with band energies, 6 runs (6 atoms, 1,000 k-points, spin-polarised): from 13 s (bands at 150 k-points) to 19 s (bands at 489 k-points) on 16 vCPUs (AMD EPYC), summing to 1.7 min.", "BoltzTraP2, band interpolation and Boltzmann transport, 3 runs (6 atoms, 11 bands): from 8 s (150 irreducible k-points) to 13 s (978 irreducible k-points) on 4 vCPUs (Intel Xeon), summing to 29 s.", "Together these used 29 vCPU-minutes."]}}